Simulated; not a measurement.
{"formula": "Sr2FeSbO6", "space_group": "P-1", "property": "effective masses", "method": {"name": "r²SCAN+U without spin–orbit coupling or phonons, as the bare bands' conductivity masses, averaged over each edge's carriers at 300 K", "program": "The DFT code and BoltzTraP2 26.3.1", "known_error": "We have no test on magnets, whose masses depend strongly on the functional and the U."}, "notes": ["A carrier's mass is the harmonic mean over directions.", "The distance to the next band is the least at one k-point, among the states within 0.1 eV of the edge.", "The moments are held in their order, which a real crystal may have lost at 300 K. Another order, even of nearly the same energy, can halve or double a heavy mass.", "Values are capped at 50 mₑ. A heavier mass is only rough, and the interpolation's noise can make it far too light.", "These masses can depend strongly on the U, and with the same U two codes differed by a quarter in one of our tests. Real carriers in such a crystal may hop as small polarons, which are left out.", "The remaining notes are on the crystal's structure and ground state.", "The crystal's structure is within 0.1 Å of space group C2/m.", "In our tests on oxides, the gap in r²SCAN with a U missed measured ones by 0.5 eV on average, and was about as often too wide as too narrow.", "r²SCAN+U can choose the wrong magnetic order, or give one to a crystal that really has none."], "structure": {"cell": {"a": 5.601, "b": 5.602, "c": 5.603, "alpha": 89.69, "beta": 60.04, "gamma": 60.01}, "sites": [["Sr", "2i", 0.4976, 0.7527, 0.2524], ["Fe", "1a", 0, 0, 0], ["Sb", "1g", 0, 0.5, 0.5], ["O", "2i", 0.0017, 0.7751, 0.7185], ["O", "2i", 0.0483, 0.6964, 0.2009], ["O", "2i", 0.4956, 0.2267, 0.2776]], "relaxed_in": "r²SCAN+U (U = 2.5 eV on Fe)", "starting_structure": "a calculated one from the Alexandria database"}, "values": {"electron_mass_mₑ": 2.3, "electron_masses_by_direction_mₑ": {"at 8° from b": 1.8, "at 8° from c": 1.9, "at 3° from the normal to the bc plane": 5.1}, "electron_density_of_states_mass_mₑ": 2.0, "effective_density_of_conduction_states_at_300_K_per_cm3": 7.2e+19, "distance_to_the_next_conduction_band_of_its_spin_eV": 0.11, "hole_mass_mₑ": 0.97, "hole_masses_by_direction_mₑ": {"at 5° from [01−1]": 0.63, "at 5° from [011]": 0.66, "normal to the bc plane": "over 50"}, "hole_density_of_states_mass_mₑ": 2.3, "effective_density_of_valence_states_at_300_K_per_cm3": 8.5e+19, "distance_to_the_next_valence_band_of_its_spin_eV": 0.18}, "ground_state": {"method": "r²SCAN+U", "program": "dft", "energy_above_hull_meV_per_atom": 0, "magnetic_order": "antiferromagnetic"}, "notes_on_the_results": {"notes": ["Holes: 0.63 mₑ at 5° from [01−1], 0.66 at 5° from [011] and 1300 normal to the bc plane, with a harmonic mean of 0.97. Their density-of-states mass, with all bands and valleys, is 2.25 mₑ. At the edge's own wavevector, the next band of its spin lies 0.23 eV lower. Among the states within 0.1 eV of the edge, that vertical distance falls to about 0.18 eV.", "The magnetic cell is twice as large as the crystal's primitive cell. That folds the bands, so the next band can be the same one, brought from another wavevector.", "The remaining notes are on the crystal's structure and ground state.", "The crystal's relaxation began in space group R-3 with 10 atoms in the primitive cell, and didn't keep that symmetry."]}, "run_times": {"this_property": ["r²SCAN+U single point with band energies, 6 runs (20 atoms, 150 k-points, spin-polarised): from 19 s (bands at 1 k-point) to 63 s (bands at 320 k-points) on 16 vCPUs, summing to 4.3 min.", "BoltzTraP2, band interpolation and Boltzmann transport (20 atoms, 14 bands, 639 irreducible k-points): 10 s on 4 vCPUs (AMD EPYC).", "Together these used 70 vCPU-minutes."]}}